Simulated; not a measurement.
{"reaction": "SnMe3(OMe) → SnMe3 + OMe", "what": "Loss of OMe from methoxotrimethyltin as a radical, in the gas", "ligands": {"Me": "methyl", "OMe": "methoxo"}, "about": "Each species is calculated as one uncharged molecule in vacuum, in its lowest form found, whatever its form in a real solid, liquid or vapour. Molecules are chosen to fill series, and some have never been made.", "series": ["Loss of OMe from MMe3(OMe) as a radical, in the gas", "Loss of X from SnMe3X as a radical, in the gas", "Loss of OMe from Sn(OMe)Z3 as a radical, in the gas", "Loss of OMe from Sn(OMe)ₙMe₄₋ₙ as a radical, in the gas"], "method": {"program": "The DFT code, in Gaussian basis sets, with all electrons and scalar relativity (X2C).", "structures": "Shapes, conformers and spins were searched with the learned potential OrbMol-v2. The lowest few of each spin were then relaxed in PBE0-D3(BJ), which also gave the harmonic vibrations. That used x2c-TZVPPall on C and H, and the energies' basis on other atoms.", "energies": "Single points on those structures, each with a search for lower electronic states, in x2c-TZVPPall (quadruple zeta from K on) with added diffuse functions, and with no counterpoise correction. Open shells are unrestricted, and so is a singlet where that lowers it. Each species has the spin that is lowest in ωB97M-V, which is the main method. ωB97M(2) is a double hybrid.", "CCSD(T)": "On restricted Hartree–Fock orbitals, in x2c-TZVPPall, plus MP2's change on going to x2c-QZVPPall with added diffuse functions. Hf to Hg instead have cc-pwCVTZ-PP and cc-pwCVQZ-PP, with core potentials. The valence is correlated, with any shells just under it, and the rest is frozen. It isn't extrapolated to a complete basis.", "thermal_terms": "An ideal gas at 1 bar, of rigid rotors with PBE0-D3(BJ)'s unscaled harmonic vibrations. The entropy of modes under about 100 cm⁻¹ is damped by Grimme's formula. Only one conformer counts, so entropies and free energies of floppy molecules are rough. All the methods share these terms, and the spin–orbit shift.", "charges_and_bond_orders": "Intrinsic charges and spin populations come from the DFT code's own form of intrinsic atomic orbitals, and bond orders are Wiberg–Mayer indices in similar orbitals.", "spin_orbit_coupling": "Its shift is that of self-consistent two-component PBE0, in a triple-zeta basis with spin–orbit core potentials on heavy atoms. A light degenerate radical has its first-order lowering instead, and a free F, Cl or Br atom has its hydride's shift plus that lowering (an atom's from the DFT code's built-in PBE atom)."}, "check_against_measurements": "This reaction counts as unchecked, as the check had too few cases like it. On 36 measured main-group bond enthalpies (nearly all to H, halogens or alkyls, and none of them to Ga or In), ωB97M-V is off by a mean of 10 kJ/mol (3.1%), and passes the marks that were set beforehand.", "check_of_the_search": "Of 139 random reactions that were searched again, with 2.5 times the effort and other random starts, 0 of 263 species and 2 of 32 saddles came out over 4 kJ/mol lower. The largest fall in a barrier was 41 kJ/mol (13%). The reaction enthalpies moved by a mean of 0.1 kJ/mol (0.04%). That leaves out 1 whose repeat hadn't ended.", "products_less_reactants": {"enthalpy_at_298_K_kJ_per_mol": {"ωB97M-V": 337.1, "PBE0-D3(BJ)": 321.1, "r²SCAN-D4": 316.3, "ωB97M(2)": 347.0, "CCSD(T)": 349.4}, "agreement": "The 5 values agree on its sign. They span 33 kJ/mol, or 10% of ωB97M-V's.", "its_parts_kJ_per_mol": {"ωB97M-V electronic energy": 352.3, "spin–orbit shift": -1.2, "PBE0-D3(BJ) zero-point energy": -15.3, "heating to 298 K": 1.3}, "PBE0-D3(BJ)_entropy_at_298_K_J_per_mol_K": 157, "ωB97M-V_Gibbs_energy_at_1_bar_kJ_per_mol": {"298 K": 290, "500 K": 256, "700 K": 223}, "D3(BJ)_dispersion's_part_of_PBE0's_value_kJ_per_mol": 8.3}, "the_broken_bond_in_PBE0-D3(BJ)": {"ligand": "OMe", "distances_Å": {"Sn–O": 1.986}, "bond_order": 0.69, "relaxed_force_constant_N_per_m": 294, "ligand's_intrinsic_charge_e": -0.52, "ligand's_Bader_charge_e": -0.68, "electronic_energy_to_part_the_unrelaxed_fragments_kJ_per_mol": 348, "their_relaxation_afterwards_kJ_per_mol": {"the rest": -8, "the ligand": -5}}, "ceilings_on_the_rate": {"method": "A rough ceiling, as no path was searched: the equilibrium constant, times the rate at which the two products would rejoin if every collision of hard spheres 5 Å across did so, and at most kT/h. A barrier to rejoining, a change of spin or the need to line up makes the real rate lower, perhaps by powers of ten. It's the forward rate alone, in the high-pressure limit, so a small molecule at a reactor's pressure can be far slower, and a surface far faster. The rates aren't checked against measurements, and an error of 10 kJ/mol changes one 8-fold at 300 °C. The methods share their entropies, whose error can be tenfold too, and isn't in the spread.", "200 °C": {"log10_of_the_rate_per_s": {"ωB97M-V": -18.9, "PBE0-D3(BJ)": -17.2, "r²SCAN-D4": -16.6, "ωB97M(2)": -20.0, "CCSD(T)": -20.3}, "spread_across_methods_in_powers_of_ten": 3.6, "in_ωB97M-V": {"set_by": "the products' parting", "ΔH_kJ_per_mol": 336, "log10_of_the_prefactor_of_exp(−ΔH/RT)_per_s": 18.2}}, "300 °C": {"log10_of_the_rate_per_s": {"ωB97M-V": -12.4, "PBE0-D3(BJ)": -10.9, "r²SCAN-D4": -10.5, "ωB97M(2)": -13.3, "CCSD(T)": -13.5}, "spread_across_methods_in_powers_of_ten": 3.0, "in_ωB97M-V": {"set_by": "the products' parting", "ΔH_kJ_per_mol": 335, "log10_of_the_prefactor_of_exp(−ΔH/RT)_per_s": 18.1}}, "400 °C": {"log10_of_the_rate_per_s": {"ωB97M-V": -7.8, "PBE0-D3(BJ)": -6.6, "r²SCAN-D4": -6.2, "ωB97M(2)": -8.6, "CCSD(T)": -8.8}, "spread_across_methods_in_powers_of_ten": 2.6, "in_ωB97M-V": {"set_by": "the products' parting", "ΔH_kJ_per_mol": 334, "log10_of_the_prefactor_of_exp(−ΔH/RT)_per_s": 18.1}}}, "species": [{"species": "SnMe3(OMe)", "name": "methoxotrimethyltin", "formula": "C4H12OSn", "spin": "singlet", "starts_relaxed": {"by the learned potential": 24, "by DFT, until clearly higher": 2}, "in_PBE0-D3(BJ)": {"bonds_to_the_centre": [{"ligand": "Me", "count": 2, "distances_Å": {"Sn–C": 2.142}, "bond_order": 0.86, "relaxed_force_constant_N_per_m": 213, "ligand's_intrinsic_charge_e": -0.29}, {"ligand": "Me", "count": 1, "distances_Å": {"Sn–C": 2.131}, "bond_order": 0.88, "relaxed_force_constant_N_per_m": 223, "ligand's_intrinsic_charge_e": -0.27}, {"ligand": "OMe", "count": 1, "distances_Å": {"Sn–O": 1.986}, "bond_order": 0.69, "relaxed_force_constant_N_per_m": 294, "ligand's_intrinsic_charge_e": -0.52}], "angles_degrees": {"C–Sn–C": [112, 114], "C–Sn–O": [102, 107]}, "centre's_charge_e": {"intrinsic": 1.38, "Bader": 1.81}, "dipole_moment_D": 2.01, "highest_filled_level_eV": -7.0, "orbital_gap_eV": 6.55, "zero_point_energy_kJ_per_mol": 391.0, "entropy_at_298_K_J_per_mol_K": 450, "strongest_harmonic_infrared_bands_[cm⁻¹,km/mol]": [[540, 102], [781, 166], [1125, 192], [2963, 93], [3065, 78]], "atoms_Å": "Sn 0.000 0.000 0.000; C -1.888 -1.007 -0.114; H -1.854 -1.941 0.447; H -2.132 -1.232 -1.152; H -2.668 -0.372 0.304; C 0.554 0.592 1.971; H -0.239 1.202 2.402; H 1.469 1.180 1.929; H 0.719 -0.279 2.606; C 1.539 -1.040 -1.067; H 1.767 -1.987 -0.576; H 1.215 -1.246 -2.087; H 2.442 -0.431 -1.098; C -0.620 1.782 -2.255; O -0.238 1.749 -0.910; H 0.110 1.293 -2.917; H -1.597 1.309 -2.432; H -0.701 2.825 -2.575"}}, {"species": "SnMe3", "name": "trimethyltin", "formula": "C3H9Sn", "spin": "doublet", "⟨S²⟩_in_ωB97M-V": 0.752, "starts_relaxed": {"by the learned potential": 16, "by DFT, until clearly higher": 1}, "in_PBE0-D3(BJ)": {"bonds_to_the_centre": [{"ligand": "Me", "count": 3, "distances_Å": {"Sn–C": 2.164}, "bond_order": 0.91, "relaxed_force_constant_N_per_m": 194, "ligand's_intrinsic_charge_e": -0.28}], "angles_degrees": {"C–Sn–C": [108]}, "centre's_charge_e": {"intrinsic": 0.84, "Bader": 1.14}, "centre's_intrinsic_spin_population": 0.81, "dipole_moment_D": 0.38, "highest_filled_level_eV": -5.3, "orbital_gap_eV": 2.93, "zero_point_energy_kJ_per_mol": 280.2, "entropy_at_298_K_J_per_mol_K": 373, "strongest_harmonic_infrared_bands_[cm⁻¹,km/mol]": [[513, 70], [776, 134], [3052, 39], [3145, 23], [3166, 16]], "atoms_Å": "Sn 0.000 0.000 0.000; C 1.465 -0.328 1.559; H 2.473 -0.183 1.174; H 1.284 0.391 2.361; H 1.377 -1.337 1.961; C -1.965 -0.223 0.880; H -2.063 0.494 1.698; H -2.096 -1.230 1.273; H -2.740 -0.026 0.140; C 0.196 2.050 -0.667; H -0.552 2.279 -1.426; H 0.046 2.709 0.191; H 1.188 2.225 -1.080"}}, {"species": "OMe", "name": "methoxyl radical", "formula": "CH3O", "smiles": "C[O]", "spin": "doublet", "⟨S²⟩_in_ωB97M-V": 0.754}], "run_times": ["search over shapes, conformers and spins, with the learned potential OrbMol-v2, 3 runs (5 to 18 atoms): 16 to 115 s each on 4 vCPUs (AMD EPYC).", "PBE0-D3(BJ) relaxations and vibrations, in the DFT code (18 atoms): 166 s on 8 vCPUs (AMD EPYC).", "single points in four functionals, with PBE0's charges and bond orders, in the DFT code (18 atoms): 79 s on 8 vCPUs (AMD EPYC).", "PBE0-D3(BJ) relaxations and vibrations, in the DFT code, 2 runs (5 to 13 atoms): 26 to 248 s each on 4 vCPUs (AMD EPYC).", "single points in four functionals, with PBE0's charges and bond orders, in the DFT code, 2 runs (5 to 13 atoms): 17 to 102 s each on 4 vCPUs (AMD EPYC).", "PBE0 single points without and with spin–orbit coupling, in the DFT code, 3 runs (5 to 18 atoms): 7 to 35 s each on 4 vCPUs (AMD EPYC).", "CCSD(T) in a triple-zeta basis, and MP2 in a quadruple-zeta one, in the DFT code, 2 runs (13 to 18 atoms): 183 to 185 s each on 16 vCPUs (AMD EPYC).", "CCSD(T) in a triple-zeta basis, and MP2 in a quadruple-zeta one, in the DFT code (5 atoms): 16 s on 4 vCPUs (AMD EPYC).", "PBE0-D3(BJ) single points of the two unrelaxed fragments, in the DFT code (13 atoms): 10 s on 4 vCPUs (AMD EPYC)."]}